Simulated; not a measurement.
{"formula": "PdThTe2", "space_group": "P3m1", "property": "refractive index and optical absorption", "method": {"name": "r²SCAN+rVV10 by independent particles, moved to HSE06's gap, without excitons, local fields, phonons or spin–orbit coupling", "program": "dft", "known_error": "In our tests on 54 crystals with direct gaps over 1.2 eV, it missed the refractive index measured below the gap by 3% on average, while Abbe numbers were about a quarter too high, and absorption near the edge was often only half the measured."}, "notes": ["Local fields would lower the index and the absorption most for light polarised perpendicular to its layers. In our tests on four layered semiconductors, that index less the one within the layers was 0.2 to 0.6 too high, so a large birefringence may be half the real one, and a small one many times too small or of the wrong sign. If p, d or f levels of Te form a band edge, spin–orbit coupling mixes them, which can brighten a weak or forbidden transition, though not one that parity forbids.", "The onsets share the error of HSE06's gap. In our tests on nine compounds of Pd, Pt or Ir without moments, none an oxide, fluoride or chloride, HSE06 missed the measured gap by 0.3 eV on average, either way.", "Coordinates of k are in the reciprocal axes of the conventional cell.", "The remaining notes are on the crystal's structure and ground state.", "Without spin–orbit coupling, a narrow gap in r²SCAN+rVV10 of a compound of Sb, Te, Hg or Tl can be too wide as well as too narrow."], "caution": "Some of these results are doubtful; see the notes after them.", "structure": {"cell": {"a": 4.629, "c": 6.963}, "sites": [["Pd", "1a", 0, 0, 0], ["Th", "1b", "1/3", "2/3", 0.1722], ["Te", "1a", 0, 0, 0.4145], ["Te", "1c", "2/3", "1/3", 0.8762]], "relaxed_in": "r²SCAN+rVV10", "starting_structure": "a calculated one from the Alexandria database"}, "values": {"refractive_index_at_long_wavelengths": 3.06, "electronic_permittivity": 9.35, "refractive_index_at_589_nm": 3.78, "refractive_index_at_589_nm_by_polarisation": {"across c": 3.86, "along c": 3.61}, "birefringence_at_long_wavelengths": 0.291, "birefringence_at_589_nm": 0.252, "abbe_number": null, "onset_of_direct_absorption_at_1_per_μm_eV": 1.88, "onset_above_band_gap_eV": 0.59, "onset_of_direct_absorption_at_10_per_μm_eV": 2.25, "direct_absorption_at_589_nm_per_μm": 5.8, "efficiency_of_an_ideal_solar_cell_0.5_μm_thick_by_direct_absorption_percent": 15.5}, "ground_state": {"method": "r²SCAN+rVV10", "program": "dft", "energy_above_hull_meV_per_atom": 45, "magnetic_order": "none"}, "notes_on_the_results": {"notes": ["Every transition is moved up by 0.51 eV, which makes the least direct gap 1.87 eV, as in HSE06. The band gap in HSE06 is 1.28 eV, and without phonons nothing is absorbed between the two.", "The transition across r²SCAN+rVV10's least direct gap, at a point near k = (0.01, 0.22, 0.27), is weak: its Kane energy 2|p|²/m is 0.26 eV, as a mean over polarisations (0.16 across c and 0.45 along c). The first transition at that point whose mean Kane energy is 1 eV or more lies 0.89 eV higher.", "The polarisations' onsets lie close together: their spread, from where one reaches 1 per μm to where all do, is 0.01 eV.", "Up to 9 eV, the mean ε₂, smoothed by 0.1 eV, has peaks of 13 at 3.0 eV, 8.9 at 4.6 eV, 11 at 5.4 eV and 11 at 6.1 eV.", "Light of 589 nm lies above the direct gap, so the index there is the real part of a complex one, which we haven't tested and which can change fast with the wavelength. The mean index rises by 0.4480 from 656 to 486 nm, for an Abbe number of 6.2, which doesn't count, since the crystal absorbs at or near those wavelengths.", "Sunlight (AM1.5G) offers 36.3 mA/cm² above the band gap of 1.28 eV, of which a film 500 nm thick on a mirror, with no reflection at its front, absorbs 17.4 by direct transitions. With only the radiative loss of a perfect absorber with that gap, a film's efficiency would be 15.5%. With so indirect a gap a real film also absorbs with a phonon's help, as silicon does, and could be far more efficient.", "Spin–orbit coupling, which is left out, narrows the band gap by 0.09 eV, but hardly changes the least direct one.", "The remaining notes are on the crystal's structure and ground state.", "The crystal's relaxation began in space group Cm with 4 atoms in the primitive cell, and ended within 0.03 Å of the higher symmetry of space group P3m1."]}, "run_times": {"this_property": ["HSE06 single point with band energies (4 atoms, 147 k-points, bands at 8 k-points): 29 s on 16 vCPUs (AMD EPYC).", "HSE06 single point (4 atoms, 147 k-points): 12 s on 16 vCPUs (AMD EPYC).", "r²SCAN+rVV10 single point with independent-particle optics (4 atoms, 288 k-points, 144-point k-mesh for the optics, 72 bands, k·p interpolation between the k-points): 2.0 min on 4 vCPUs (Intel Xeon).", "r²SCAN+rVV10 single point with independent-particle optics (4 atoms, 288 k-points, 1 k-point for the optics, 25 empty bands): 52 s on 4 vCPUs (Intel Xeon).", "Together these used 22 vCPU-minutes."]}}